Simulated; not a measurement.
{"formula": "Mn3SiS2F6", "space_group": "C2", "property": "magnetic ordering temperature, exchange couplings and magnons", "method": {"name": "r²SCAN+U (U = 1.7 eV on Mn) fit to collinear orders' energies, with a classical Monte Carlo", "program": "The DFT code and UppASD 6.0.2", "known_error": "On oxides and fluorides with a U it was mostly too low, and came within a quarter of the measured ordering temperature for 7 of 9 in our first test but only 1 of 11 in a second, where it gave 0.1 to 2 times the measured one, and it was far too high for a ferromagnetic iodide."}, "notes": ["These values belong to the calculated collinear order, which may well not be the real one, and another order would have others.", "The couplings are from the energies of collinear orders, with the relaxed crystal held. 12 runs were made, in cells of up to 48 atoms. The k-meshes have 18 to 40 points.", "The model leaves out anisotropy, which can hold a collinear order against a small gain.", "The Curie–Weiss temperature is much rougher than an ordering temperature, and can have the wrong sign where couplings compete.", "A coupling's neighbours are the number of such pairs that an atom of its first site has, on average.", "With the same couplings, quantum spins S would have mean-field and Curie–Weiss temperatures (S + 1)/S times as large as these classical ones.", "With a U the couplings and magnons may still be too strong. Classical spins order too low, which can hide that in the temperature.", "An element's sites are numbered as they come in the structure.", "The remaining notes are on the crystal's structure and ground state.", "In our tests on five chlorides and bromides, the gap in r²SCAN with a U was up to 1.5 eV too narrow. We have tested no fluoride, whose gap may be several eV too narrow.", "r²SCAN+U can choose the wrong magnetic order, or give one to a crystal that really has none."], "caution": "Some of these results are doubtful; see the notes after them.", "values": {"curie_temperature_K": null, "mean_field_temperature_K": null, "curie_weiss_temperature_K": -266, "model_keeps_the_order": false, "magnon_bandwidth_meV": null, "mean_spins_with_what_they_induce_μB": {"Mn1": 5.0, "Mn2": 5.0}, "chief_couplings": [{"pair": "Mn1–Mn2", "distance_Å": 3.54, "neighbours": 1, "spins": "opposed", "J_meV": -8.2}, {"pair": "Mn1–Mn2", "distance_Å": 3.56, "neighbours": 1, "spins": "parallel", "J_meV": -8.2}, {"pair": "Mn1–Mn2", "distance_Å": 3.99, "neighbours": 2, "spins": "half opposed", "J_meV": -6.6}, {"pair": "Mn1–Mn2", "distance_Å": 4.42, "neighbours": 2, "spins": "half opposed", "J_meV": -5.7}, {"pair": "Mn2–Mn2", "distance_Å": 3.68, "neighbours": 2, "spins": "opposed", "J_meV": -11.7}, {"pair": "Mn2–Mn2", "distance_Å": 3.82, "neighbours": 2, "spins": "opposed", "J_meV": -11.3}, {"pair": "Mn2–Mn2", "distance_Å": 4.38, "neighbours": 2, "spins": "parallel", "J_meV": -8.0}]}, "structure": {"cell": {"a": 12.866, "b": 6.07, "c": 4.383, "beta": 94.44}, "sites": [["Mn", "2a", 0, 0, 0], ["Mn", "4c", 0.2421, 0.1639, 0.7344], ["Si", "2b", 0, 0.514, 0.5], ["S", "4c", 0.1832, 0.0255, 0.218], ["F", "4c", 0.0526, 0.7139, 0.7342], ["F", "4c", 0.0539, 0.3116, 0.7323], ["F", "4c", 0.1078, 0.512, 0.3058]], "relaxed_in": "r²SCAN+U (U = 1.7 eV on Mn)", "starting_structure": "a calculated one from the Open Quantum Materials Database"}, "ground_state": {"method": "r²SCAN+U", "program": "dft", "energy_above_hull_meV_per_atom": 60, "magnetic_order": "ferrimagnetic"}, "notes_on_the_results": {"notes": ["They are fitted to E = −Σ J e·e over pairs of unit vectors, so a positive J favours parallel spins. There are 7 couplings, out to 4.4 Å, which take in those of longer bonds. Of the couplings, 1 is too small to tell from none, and taken as none. The fit misses the energies by 0.24 meV per spin, where those energies span 49 meV per spin. One of the orders lies 4.6 meV per spin below the calculated order.", "All of one atom's couplings add up to: Mn1 0.00, Mn2 +30.1 meV. In such a sum each counts as positive where it favours this order. In the model, parallel spins lie 44 meV per spin above this order, with the structure held.", "Cooled in UppASD, the model ends in another collinear order, 4.9 meV per spin below this order. That gain is 32.8% of the cooled state's energy. In that state the Mn1–Mn2 pairs at 3.56 Å that are parallel in this order have a mean cosine of −1.00, and the Mn1–Mn2 pairs at 3.99 Å that are opposed in this order have a mean cosine of +1.00.", "In a classical Monte Carlo (UppASD) the cooled state orders at 48 K, against 131 K in mean field. Since that state isn't the collinear order that was calculated, neither of its temperatures is given as a value. In a ferrimagnet the Curie–Weiss temperature describes only the susceptibility far above the transition, and says little about the transition itself.", "The remaining notes are on the crystal's structure and ground state.", "The crystal's relaxation began in space group P-3m1 with 12 atoms in the primitive cell, and didn't keep that symmetry.", "In rougher runs, whose k-points may differ, another magnetic order has nearly the lowest one's energy, and a gap in r²SCAN+U that is about 0.7 eV wider."]}, "run_times": {"this_property": ["r²SCAN+U single point, 12 runs (spin-polarised): from 14 s (24 atoms, 40 k-points) to 36 s (48 atoms, 18 k-points) on 16 vCPUs, summing to 4.9 min.", "UppASD, classical Heisenberg Monte Carlo temperature scan with the model's ground state (6 spins and 24 couplings per cell, supercells of some thousands of spins): 41 s on 16 vCPUs (AMD EPYC).", "Together these used 89 vCPU-minutes."]}}